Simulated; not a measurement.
{"formula": "Sc3CrO6", "space_group": "R-3", "property": "the electronic and static permittivities, Born charges and optical vibrations at Γ", "method": {"name": "the dielectric response, starting from the crystal as relaxed in HSEsol", "program": "our DFT code", "run_in": "HSEsol", "as_run": ["Our DFT code calculated the response to a field and the vibrations at Γ by perturbation theory in HSEsol, for the relaxed crystal, in its magnetic order and averaged over that order's domains. The force constants come from a coarser k-mesh than usual, on which soft polar vibrations come out too soft."], "by_quantity": ["birefringence: HSEsol, of the electrons alone, at long wavelengths; in size", "refractive index: HSEsol, of the electrons alone, at long wavelengths"], "in_general": "Perturbation theory gives the electronic permittivity and, except in most magnets, the Born charges. Where it can't take the ground state's functional, another stands in. Harmonic vibrations give the ions' part. Against measurements, r²SCAN's electronic permittivity was typically 5% off (HSE06's 2%), at worst 31% high or 66% low, and the top frequency 3%. Across 120 crystals, r²SCAN's static permittivity was typically 4% off below 20, and 21% above. Our DFT code gives the electrons' response and force constants. A repeat uses VASP. Our own scripts take slopes where runs give only forces or Berry phases, impose symmetry and sum rules, find the modes, and apply Gonze and Lee's formulas."}, "notes": ["Our DFT code calculated the response to a field and the vibrations at Γ by perturbation theory in HSEsol, for the relaxed crystal, in its magnetic order and averaged over that order's domains. The force constants come from a coarser k-mesh than usual, on which soft polar vibrations come out too soft."], "values": {"electronic_permittivity": 4.16, "static_permittivity": 12.2, "refractive_index": 2.04, "birefringence": 0.017, "lowest_optical_vibration_at_Γ_in_cm⁻¹": 171, "highest_vibration_at_Γ_without_the_longitudinal_shift_in_cm⁻¹": 723, "highest_vibration_at_Γ_with_the_longitudinal_shift_in_cm⁻¹": 764}, "structure": {"cell": {"a": 8.69, "c": 10.131}, "sites": [["Sc", "18f", 0.0428, 0.2674, 0.2049], ["Cr", "3a", 0, 0, 0], ["Cr", "3b", 0, 0, 0.5], ["O", "18f", 0.025, 0.2085, 0.4012], ["O", "18f", 0.0275, 0.1866, 0.8789]], "relaxed_in": "HSEsol", "starting_structure": "a calculated one from the Alexandria database"}, "notes_on_the_results": {"notes": ["Electronic permittivity ε∞, with the ions held: 4.18 in the plane of a and b and 4.11 along c, with a mean of 4.16. Well below the gap and above the vibrations, the mean gives a refractive index of 2.040, and the birefringence is 0.017, with the lower index for a field along c.", "Born charges in e, as means over directions: Sc +3.70, Cr1 +3.03 (principal values +2.70, +2.70 and +3.68), Cr2 +3.13 (principal values +2.37, +3.51 and +3.51), O1 −2.35 (principal values −3.01, −2.08 and −1.98), O2 −2.37 (principal values −2.99, −2.44 and −1.67).", "Static permittivity, with the ions free and the cell held: 12.5 in the plane of a and b and 11.6 along c, with a mean of 12.2. Of the 8.07 that the ions add to the mean, 1.53 comes from the vibration at 330 cm⁻¹ (kinetic energy 40% O, 33% Sc and 27% Cr), 1.18 from that at 420 cm⁻¹ (67% O, 17% Cr and 16% Sc) and 1.13 from that at 450 cm⁻¹ (59% O, 27% Cr and 15% Sc). The lowest vibration that adds 0.1 or more is at 299 cm⁻¹ (61% Cr and 35% Sc), and adds 0.33. The polar vibrations' mean frequency, weighted by what each adds and taken over inverse squares, is 400 cm⁻¹.", "Optical vibrations at Γ, without the longitudinal shift, run from 171 to 723 cm⁻¹, and number 57. The lowest one's kinetic energy is 58% Sc, 29% O and 13% Cr, and the highest one's 97% O. With the field that a long polar wave brings, the highest frequency in any direction is 764 cm⁻¹, and that vibration's kinetic energy is 72% O and 20% Sc."]}, "run_times": {"this_calculation": ["Our DFT code, HSEsol DFPT Γ-point phonons with their ground state (40 atoms, 2×2×2 k-mesh, spin-polarised): 2.7 h on 32 vCPUs (AMD EPYC).", "Our DFT code, HSEsol single point (40 atoms, 9 k-points, spin-polarised): 2.3 min on 16 vCPUs (AMD EPYC).", "Our DFT code, HSEsol DFPT permittivity and Born charges with their ground state (40 atoms, 9 k-points, spin-polarised): 7.9 min on 32 vCPUs (AMD EPYC).", "Together these used 91 vCPU-hours."]}}